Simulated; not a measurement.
{"formula": "Nb2Fe3Ni", "space_group": "P6_3/mmc", "property": "Bader charges", "method": {"name": "r²SCAN, with Bader's analysis of the density", "program": "our DFT code", "known_error": "In our tests on over 100 crystals, our DFT code's and VASP's mean charges of an element differed by 0.01 e in the median, and by about 0.3 e at most, in perchlorates, where our DFT code's match a calculation with all the electrons."}, "notes": ["A Bader charge is not an oxidation state: in a salt it's usually smaller, and in an alloy it also counts how the atoms share the space.", "Our own script averages the atoms' charges, and gives any maximum of the density on a bond between two like atoms of a non-metal or metalloid to those atoms.", "Electrons between the atoms, as in an electride, count as an atom's unless the density has a maximum there.", "The remaining notes are on the crystal's structure and ground state.", "r²SCAN puts the magnetic metals Cr, Fe and Co too low in energy beside many of their compounds, so one that has been made can seem unstable, most of all where that element is among its competing phases.", "r²SCAN can give a metal moments that are too large, or that the real one lacks, and can choose the wrong order."], "values": {"mean_charges_e": {"Nb": 0.87, "Fe": -0.33, "Ni": -0.75}, "mean_basin_volumes_Å3": {"Nb": 14.6, "Fe": 12.5, "Ni": 12.9}}, "structure": {"cell": {"a": 4.799, "c": 7.989}, "sites": [["Nb", "4f", "1/3", "2/3", 0.0588], ["Fe", "6h", 0.8311, 0.6622, 0.25], ["Ni", "2a", 0, 0, 0]], "relaxed_in": "r²SCAN", "starting_structure": "a calculated one from the Alexandria database"}, "ground_state": {"method": "r²SCAN", "program": "our DFT code", "energy_above_hull_meV_per_atom": 15, "magnetic_order": "antiferromagnetic"}, "run_times": {"this_property": ["Our DFT code, r²SCAN single point with Bader charges (12 atoms, 847 k-points, spin-polarised): 62 s on 16 vCPUs (AMD EPYC)."]}}